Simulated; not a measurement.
{"formula": "C10H5Cl4NS2", "space_group": "P2_1", "property": "relaxed structure and formation energy", "method": {"name": "r²SCAN+rVV10", "program": "dft", "known_error": "On molecular and organic crystals with hydrogen in our tests, none with a Hubbard U, it put 14 formation energies 0.1 eV per atom below their measured enthalpies, and made volumes 5% too small, on average. Its competing phases and elements may have used any of our builds. Put on one zero, their energies agreed within 0.13 meV per atom in nine of ten, but about one magnetic run in fifty ended in another state."}, "notes": ["The hull is built from a list of measured and predicted phases of these elements, in the same method. Most of those were relaxed by a learned potential and then loosely by DFT, which in a few left the potential's cell as it was.", "The formation energy leaves out zero-point energy, which matters with so much hydrogen.", "The cohesive energy is relative to free atoms, and not to free molecules.", "An organic compound can lie far above the hull and still keep, since its bonds change only over high barriers.", "The groups are judged by their atoms' distances, and leave out bonds to metals.", "A label such as C1 counts that element's sites, in the structure's order.", "The formation energy is relative to graphite, H₂ molecules, N₂ molecules, orthorhombic S₈ and Cl₂ molecules.", "Our list of phases has no other structure of this formula, so none was compared.", "In a crystal of molecules, the gap in r²SCAN+rVV10 was typically 35 to 45% narrower than by G₀W₀ in our tests."], "structure": {"cell": {"a": 10.168, "b": 6.011, "c": 10.559, "beta": 101.89}, "sites": [["C", "2a", 0.0636, 0, 0.37], ["C", "2a", 0.0686, 0.491, 0.7166], ["C", "2a", 0.1179, 0.8149, 0.4427], ["C", "2a", 0.1382, 0.1972, 0.382], ["C", "2a", 0.1472, 0.3028, 0.7471], ["C", "2a", 0.2407, 0.6408, 0.8502], ["C", "2a", 0.2431, 0.8255, 0.5247], ["C", "2a", 0.2631, 0.2104, 0.4643], ["C", "2a", 0.2585, 0.8753, 0.0779], ["C", "2a", 0.3146, 0.0237, 0.535], ["H", "2a", 0.0617, 0.6609, 0.4369], ["H", "2a", 0.0974, 0.3397, 0.3242], ["H", "2a", 0.1261, 0.133, 0.7154], ["H", "2a", 0.2844, 0.6825, 0.5817], ["H", "2a", 0.3215, 0.362, 0.4719], ["N", "2a", 0.1238, 0.6818, 0.7754], ["S", "2a", 0.2915, 0.3669, 0.8523], ["S", "2a", 0.3453, 0.8351, 0.9437], ["Cl", "2a", 0.1003, 1.009, 0.0304], ["Cl", "2a", 0.2328, 0.618, 0.1538], ["Cl", "2a", 0.3695, 0.0494, 0.1871], ["Cl", "2a", 0.47, 0.0395, 0.6399]], "relaxed_in": "r²SCAN+rVV10", "before_relaxation": {"source": "a measured one from the Crystallography Open Database", "space_group": "P2_1", "cell": {"a": 10.353, "b": 6.107, "c": 10.882, "beta": 102.23}, "sites": [["C", "2a", 0.0623, 0, 0.3654], ["C", "2a", 0.0689, 0.4904, 0.7198], ["C", "2a", 0.1134, 0.817, 0.438], ["C", "2a", 0.1369, 0.1886, 0.3766], ["C", "2a", 0.1452, 0.3083, 0.7484], ["C", "2a", 0.2357, 0.6342, 0.8498], ["C", "2a", 0.2364, 0.8288, 0.5189], ["C", "2a", 0.2592, 0.1986, 0.4561], ["C", "2a", 0.2595, 0.8588, 0.0739], ["C", "2a", 0.3081, 0.0205, 0.5279], ["H", "2a", 0.0648, 0.6879, 0.4318], ["H", "2a", 0.104, 0.3112, 0.3296], ["H", "2a", 0.1223, 0.1696, 0.7157], ["H", "2a", 0.2704, 0.7078, 0.5669], ["H", "2a", 0.3089, 0.3264, 0.4613], ["N", "2a", 0.1227, 0.6771, 0.7779], ["S", "2a", 0.2868, 0.3681, 0.851], ["S", "2a", 0.3399, 0.8275, 0.9418], ["Cl", "2a", 0.1031, 0.9847, 0.0308], ["Cl", "2a", 0.2387, 0.6073, 0.1467], ["Cl", "2a", 0.3668, 0.0312, 0.1787], ["Cl", "2a", 0.4598, 0.0359, 0.6312]]}}, "values": {"formation_energy_eV_per_atom": -0.002, "energy_above_hull_meV_per_atom": 298, "cohesive_energy_eV_per_atom": 4.77, "band_gap_eV": 2.74, "gap_is_direct": false, "least_direct_gap_eV": 2.85, "density_g_per_cm3": 1.81, "volume_Å3_per_atom": 14.35, "magnetic_order": "none", "covalent_groups_of_non_metals_per_formula_unit": {"C10H5Cl4NS2": 1}, "dimensions_of_bonding": 0, "is_polar": true, "nearest_neighbours_Å": {"C–H": 1.08, "C–N": 1.31, "C–C": 1.38, "C–S": 1.69, "C–Cl": 1.74}, "neighbours": {"C1": "3 C (2 at 1.40 and 1 at 1.46 Å)", "C2": "1 N at 1.37 Å and 2 C at 1.38 and 1.46 Å", "C3, C4, C7 and C8": "1 H at 1.08 Å and 2 C at 1.39 to 1.40 Å (C–C–C 119 to 121°)", "C5": "1 H at 1.08 Å, 1 C at 1.38 Å and 1 S at 1.69 Å (C–C–S 110°)", "C6": "1 N at 1.31 Å and 2 S at 1.72 and 1.74 Å", "C9": "3 Cl (2 at 1.78 and 1 at 1.79 Å) and 1 S at 1.83 Å", "C10": "2 C at 1.39 Å (121° apart) and 1 Cl at 1.74 Å", "H1, H2, H3, H4 and H5": "1 C at 1.08 Å", "N": "2 C at 1.31 and 1.37 Å (111° apart)", "S1 and S2": "2 C at 1.69 to 1.83 Å (90 to 101° apart)", "Cl1, Cl2, Cl3 and Cl4": "1 C at 1.74 to 1.79 Å"}, "lowest_mixture_of_other_formulas": [{"formula": "C", "share_of_atoms": 0.455}, {"formula": "S2Cl2", "space_group": "Fdd2", "share_of_atoms": 0.182, "formation_energy_eV_per_atom": -0.269, "structure_is_from": "the Materials Project"}, {"formula": "NH4(HCl)3Cl", "space_group": "R3c", "share_of_atoms": 0.182, "formation_energy_eV_per_atom": -0.674, "structure_is_by_analogy": true}, {"formula": "NH4Cl", "space_group": "P-43m", "share_of_atoms": 0.182, "formation_energy_eV_per_atom": -0.706, "structure_is_from": "the Materials Project"}], "energy_above_that_mixture_meV_per_atom": 298}, "measured": ["Measured at 303 K: a = 10.353 Å, b = 6.107 Å, c = 10.882 Å and β = 102.23° (Hartung et al., Acta Crystallographica E, 2005; COD 2205930). The relaxed volume is 6.1% smaller. In the measured cell, the relaxed fractional coordinates put every atom but H within 0.13 Å of its measured place, and every H within 0.28 Å. A measured place of H is often rough, above all where it was found with X-rays, which hardly see H and put it too near the atom that it is bonded to.", "Measured: volume 15.28 Å³/atom (303 K, diffraction)."], "notes_on_the_results": {"notes": ["DFT reaches this structure both by itself and after a learned potential has taken the relaxation's first steps. No distortion of lower symmetry was looked for, except any that an order of spins or orbitals brings, so the crystal may be unstable against one.", "Its volume ends 6% smaller than in the measured structure from which it began. The calculation leaves out thermal and zero-point expansion.", "The strongest bonds, judged by their lengths, form separate C₁₀H₅NS₂Cl₄ groups, and the shortest contact between those is H–H at 2.32 Å. Between atoms other than H it is C–N at 3.25 Å.", "No moments survive from a start with parallel spins.", "The band gap is indirect, from the zone-boundary point k = (0.5, 0, 0) to a point near k = (0.5, 0.42, 0). The least direct gap lies at a point near k = (0.51, 0.31, −0.04). Here k is in the reciprocal axes of the conventional cell."]}, "run_times": {"relaxation_and_ground_state": ["The learned potential PET-MAD, first guess at the structure, which DFT may not use (44 atoms): 32 s on 4 vCPUs (AMD EPYC).", "r²SCAN+rVV10 single point, 2 runs (44 atoms, 18 k-points, spin-polarised): 21 to 26 s each on 16 vCPUs (Intel Xeon).", "r²SCAN+rVV10 relaxation, 4 runs (44 atoms): from 28 s (12 k-points, 9 steps) to 45 s (60 k-points, 2 steps) on 16 vCPUs, summing to 2.2 min.", "r²SCAN+rVV10 single point with band energies, 3 runs (44 atoms, 18 k-points): from 35 s to 50 s (both of those: bands at 47 k-points) on 16 vCPUs (Intel Xeon), summing to 2.0 min.", "Together these used 83 vCPU-minutes."]}}